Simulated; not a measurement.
{"material": "AuCu₃ on CdSe(0001)", "family": "metallic compounds on III–V and II–VI semiconductors", "design": {"semiconductor": "CdSe", "face": "(0001)", "contact": "AuCu3"}, "name": "AuCu₃ on CdSe(0001)", "semiconductor": "CdSe", "semiconductor_face": "(0001)", "contact": "AuCu3", "contact_structure": "relaxed from COD 9013496", "contact_space_group": "Pm-3m", "spin": "none, so any magnetic order is left out", "terminating_element": null, "segregated_element": null, "method": "Periodic cells of alternating semiconductor and contact, each with two interfaces and its own orientation of the contact, which takes the strain. The learned potential PET-MAD chose each cell's endings and arrangement. Our DFT code then relaxed all but the semiconductor's middle in r²SCAN (PAW, 480 eV). A barrier joins r²SCAN's Fermi level to the bulk's HSE06 band edges through the electrostatic potential in that middle, with spin–orbit coupling in the valence edge. It is the named face's, and the interface energy is the mean of that face's and the opposite one's. The interface energy is against the bulk semiconductor and the strained contact, whose strain energy is the learned potential's, at the chemical potentials given, which are in the middle of any range that is left free, and against the pure element for any added atoms. That with no reservoir has each cell at the potentials that favour it least, of those that the two crystals allow. A relaxation has settled once its forces are under 0.12 eV/Å and the next step promises under 0.03 eV, or once they are under 0.35 eV/Å and two steps have gained under 0.03 eV.", "check_against_measurements": {"summary": "This method failed its comparison with measurements on such contacts. Against 47 published barriers of cleanly laid contacts on III–V crystals, nearly all pure metals and two on an antimony-covered face, it was 0.30 eV off (root mean square), and 0.19 eV too low on average. The difference between two contacts on one crystal was 0.22 eV off, which is worse than the 0.17 eV of predicting none, though the difference between two semiconductors under one metal did beat that. These compounds, the ordered alloys and interface energies are unchecked. So these values are this method's, and aren't known to be a real contact's.", "properties": {}}, "notes": ["on this polar face the barrier is rough, as the potential's slope in the semiconductor's middle is followed in a straight line to the face", "every interface is clean and at 0 K; the search lets the outer 3 to 4 Å of each crystal mix, which for a reactive metal can take up most or all of the contact, as that may be only 11 Å thick", "the search is short and can miss the lowest arrangement, and the barriers have no image lowering or band bending", "the k-mesh is shifted to leave out the zone's centre, so states at a band's very edge aren't sampled; a negative barrier means that the Fermi level lies in the band, and its size is rough", "VASP supplied the band edges' small steps from the k-mesh to the true extrema, and the spin–orbit shift", "the search could add or remove outer atoms, so the element that meets the contact needn't be the one that usually ends this face", "the comparison with measurements above has no II–VI crystal; in a separate one, electron barriers on ZnS, ZnTe and CdTe were nearly 0.4 eV too low"], "caution": "Some of these results are doubtful; see the notes after them.", "electron_barrier_eV": 0.11, "hole_barrier_eV": 1.31, "hse06_band_gap_eV": 1.41, "interface_energy_J_per_m2": 0.82, "interface_energy_with_no_reservoir_J_per_m2": 1.24, "values_are": "means over the cells", "cells_without_a_result": 0, "barrier_standard_error_eV": 0.07, "barrier_standard_error_is": "from the 0.14 eV by which such a contact's cells usually scatter", "chemical_potentials_against_the_elements_eV": {"Cd": -0.76, "Se": -0.76, "Au": -0.08, "Cu": -0.03}, "cells": [{"contact_face": "(100)", "contact_strains_percent": [1.8, 0.8], "area_angstrom2": 114.5, "formula": "Au33Cd49Cu95Se57", "electron_barrier_eV": 0.22, "hole_barrier_eV": 1.19, "interface_energy_J_per_m2": 0.78, "rough_electron_barrier_at_the_opposite_face_eV": 0.0, "k_mesh": [4, 2, 1], "largest_force_eV_per_angstrom": 0.03, "relaxation_settled": true, "thickest_mixed_layer_angstrom": 0.0, "contact_atoms": 128, "contact_atoms_over_3.6_angstrom_from_the_semiconductors": 88, "structure_from_the_learned_potential": {"lattice_angstrom": [[-6.519, 3.764, 0.0], [-10.865, -11.292, 0.0], [2.384, 1.236, 41.447]], "species": ["Cu", "Cu", "Cu", "Cu", "Cu", "Cu", "Cu", "Cu", "Cu", "Cu", "Cu", "Cu", "Cu", "Cu", "Cu", "Cu", "Cu", "Au", "Au", "Au", "Cu", "Au", "Cu", "Cu", "Cu", "Au", "Cu", "Cu", "Au", "Au", "Au", "Au", "Se", "Se", "Se", "Se", "Se", "Se", "Se", "Cd", "Cd", "Cd", "Cd", "Cd", "Cd", "Cd", "Se", "Se", "Se", "Se", "Se", "Se", "Se", "Cd", "Cd", "Cd", "Cd", "Cd", "Cd", "Cd", "Se", "Se", "Se", "Se", "Se", "Se", "Se", "Cd", "Cd", "Cd", "Cd", "Cd", "Cd", "Cd", "Se", "Se", "Se", "Se", "Se", "Se", "Se", "Cd", "Cd", "Cd", "Cd", "Cd", "Cd", "Cd", "Se", "Se", "Se", "Se", "Se", "Se", "Se", "Cd", "Cd", "Cd", "Cd", "Cd", "Cd", "Cd", "Se", "Se", "Se", "Se", "Se", "Se", "Se", "Cd", "Cd", "Cd", "Cd", "Cd", "Cd", "Cd", "Se", "Se", "Se", "Se", "Se", "Se", "Se", "Cd", "Cd", "Cd", "Cd", "Cd", "Cd", "Cd", "Se", "Se", "Se", "Se", "Se", "Se", "Se", "Se", "Cu", "Cu", "Cu", "Cu", "Cu", "Cu", "Cu", "Cu", "Cu", "Cu", "Cu", "Cu", "Cu", "Cu", "Cu", "Cu", "Cu", "Cu", "Cu", "Cu", "Cu", "Cu", "Cu", "Cu", "Au", "Au", "Au", "Au", "Au", "Au", "Au", "Au", "Cu", "Cu", "Cu", "Cu", "Cu", "Cu", "Cu", "Cu", "Cu", "Cu", "Cu", "Cu", "Cu", "Cu", "Cu", "Cu", "Cu", "Au", "Cu", "Au", "Cu", "Au", "Cu", "Au", "Cu", "Au", "Cu", "Au", "Cu", "Au", "Cu", "Au", "Cu", "Cu", "Cu", "Cu", "Cu", "Cu", "Cu", "Cu", "Cu", "Cu", "Cu", "Cu", "Cu", "Cu", "Cu", "Cu", "Cu", "Au", "Cu", "Au", "Cu", "Au", "Cu", "Au", "Cu", "Au", "Cu", "Au", "Cu", "Au", "Cu", "Au"], "cartesian_positions_angstrom": [[-16.483, -7.528, -17.052], [-10.668, -8.718, -17.053], [-7.982, -8.014, -17.051], [-6.145, -4.65, -17.043], [-8.716, -5.334, -17.044], [-11.96, -3.471, -17.042], [-13.257, -9.391, -17.04], [-9.418, -2.761, -17.034], [-1.67, -0.652, -17.03], [-13.895, -6.836, -17.035], [-11.398, -6.042, -17.04], [-7.523, 0.503, -17.02], [-4.27, -1.376, -17.019], [-6.861, -2.117, -17.019], [-10.067, -0.152, -17.008], [-4.962, 1.154, -17.006], [-11.576, -10.294, -15.267], [-9.686, -7.025, -15.267], [-15.492, -5.953, -15.231], [-6.997, -6.306, -15.229], [-2.624, -2.297, -15.215], [-6.58, 2.155, -15.213], [-7.812, -3.769, -15.217], [-5.906, -0.451, -15.211], [-11.019, -1.777, -15.216], [-5.221, -3.01, -15.207], [-14.896, -8.497, -15.214], [-12.95, -5.148, -15.217], [-8.469, -1.147, -15.199], [-3.304, 0.273, -15.196], [-10.414, -4.33, -15.184], [-12.378, -7.757, -15.176], [-8.646, -4.88, -12.936], [-2.241, -1.357, -12.91], [-10.97, -8.876, -12.934], [-6.465, -1.156, -12.888], [-10.885, -1.298, -12.832], [-15.191, -8.756, -12.82], [-13.023, -5.038, -12.815], [-8.736, -7.501, -12.141], [-6.576, 3.664, -11.971], [-6.455, -3.669, -11.952], [-8.713, -0.073, -11.914], [-4.3, 0.045, -11.9], [-10.878, -3.777, -11.866], [-13.047, -7.518, -11.847], [-8.719, -7.507, -9.431], [-0.011, 0.005, -9.32], [-6.523, -3.754, -9.306], [-8.689, -0.004, -9.278], [-4.336, 0.003, -9.267], [-10.871, -3.768, -9.238], [-13.037, -7.515, -9.222], [-4.364, 2.518, -8.405], [-10.834, -8.77, -8.414], [-13.096, -4.978, -8.417], [-8.687, -5.044, -8.413], [-10.872, -1.244, -8.404], [-6.514, -1.259, -8.401], [-2.159, -1.254, -8.4], [-4.346, 2.509, -5.757], [-10.865, -8.782, -5.757], [-13.038, -5.018, -5.757], [-8.692, -5.018, -5.757], [-10.865, -1.255, -5.757], [-6.519, -1.255, -5.757], [-2.173, -1.255, -5.757], [-13.038, -7.528, -4.877], [-8.692, -7.528, -4.877], [-10.865, -3.764, -4.877], [-6.519, -3.764, -4.877], [-8.692, 0.0, -4.877], [-4.346, 0.0, -4.877], [0.0, 0.0, -4.877], [-13.038, -7.528, -2.212], [-8.692, -7.528, -2.212], [-10.865, -3.764, -2.212], [-6.519, -3.764, -2.212], [-8.692, 0.0, -2.212], [-4.346, 0.0, -2.212], [0.0, 0.0, -2.212], [-4.346, 2.509, -1.332], [-10.865, -8.782, -1.332], [-13.038, -5.018, -1.332], [-8.692, -5.018, -1.332], [-10.865, -1.255, -1.332], [-6.519, -1.255, -1.332], [-2.173, -1.255, -1.332], [-4.346, 2.509, 1.332], [-10.865, -8.782, 1.332], [-13.038, -5.018, 1.332], [-8.692, -5.018, 1.332], [-10.865, -1.255, 1.332], [-6.519, -1.255, 1.332], [-2.173, -1.255, 1.332], [-13.038, -7.528, 2.212], [-8.692, -7.528, 2.212], [-10.865, -3.764, 2.212], [-6.519, -3.764, 2.212], [-8.692, 0.0, 2.212], [-4.346, 0.0, 2.212], [0.0, 0.0, 2.212], [-13.038, -7.528, 4.877], [-8.692, -7.528, 4.877], [-10.865, -3.764, 4.877], [-6.519, -3.764, 4.877], [-8.692, 0.0, 4.877], [-4.346, 0.0, 4.877], [0.0, 0.0, 4.877], [-4.346, 2.509, 5.757], [-10.865, -8.782, 5.757], [-13.038, -5.018, 5.757], [-8.692, -5.018, 5.757], [-10.865, -1.255, 5.757], [-6.519, -1.255, 5.757], [-2.173, -1.255, 5.757], [-4.315, 2.535, 8.424], [-10.827, -8.822, 8.43], [-13.032, -4.999, 8.433], [-8.627, -5.064, 8.443], [-10.887, -1.276, 8.434], [-6.472, -1.294, 8.432], [-2.193, -1.308, 8.425], [-10.813, -3.798, 9.174], [-8.672, -0.065, 9.191], [-12.985, -7.522, 9.201], [-17.399, -7.57, 9.251], [-4.33, 0.015, 9.268], [-8.664, -7.552, 9.433], [-6.49, -3.799, 9.465], [-7.274, -5.8, 11.763], [-5.42, -2.567, 11.776], [-9.154, -9.03, 11.78], [-3.54, 0.735, 11.808], [-6.731, 2.74, 11.813], [-12.486, -7.236, 11.856], [-8.647, -0.586, 11.858], [-10.565, -3.912, 11.869], [-8.888, -4.876, 13.282], [-7.002, -1.581, 13.287], [-10.802, -8.158, 13.288], [-16.66, -6.941, 13.292], [-4.466, -0.879, 13.295], [-7.701, 1.054, 13.289], [-13.434, -8.873, 13.29], [-11.518, -5.565, 13.298], [-9.609, -2.259, 13.299], [-5.126, 1.74, 13.294], [-1.876, -0.152, 13.295], [-8.237, -7.426, 13.313], [-14.103, -6.24, 13.308], [-3.797, -3.442, 13.309], [-6.353, -4.163, 13.316], [-12.213, -2.955, 13.313], [-8.658, -0.619, 15.182], [-5.403, -2.501, 15.181], [-10.557, -3.914, 15.185], [-9.203, -9.084, 15.181], [-6.76, 2.676, 15.178], [-3.501, 0.794, 15.178], [-12.461, -7.205, 15.182], [-7.302, -5.793, 15.186], [-6.084, 0.088, 15.184], [-11.786, -9.79, 15.184], [-9.886, -6.495, 15.193], [-7.987, -3.205, 15.194], [-15.043, -7.908, 15.189], [-2.822, -1.797, 15.191], [-13.134, -4.619, 15.206], [-11.234, -1.33, 15.208], [-1.872, -0.146, 17.021], [-7.71, 1.029, 17.024], [-5.132, 1.735, 17.02], [-4.453, -0.852, 17.022], [-7.032, -1.558, 17.026], [-6.354, -4.145, 17.03], [-8.932, -4.853, 17.032], [-8.255, -7.439, 17.03], [-10.835, -8.146, 17.026], [-16.676, -6.968, 17.022], [-3.772, -3.439, 17.029], [-9.608, -2.266, 17.036], [-12.193, -2.97, 17.036], [-11.51, -5.56, 17.035], [-14.096, -6.264, 17.028], [-13.415, -8.851, 17.023], [-6.761, 2.677, 18.862], [-2.822, -1.792, 18.868], [-3.502, 0.794, 18.862], [-6.081, 0.09, 18.868], [-5.402, -2.498, 18.868], [-7.98, -3.204, 18.877], [-7.303, -5.793, 18.872], [-9.883, -6.501, 18.877], [-9.206, -9.087, 18.868], [-11.786, -9.793, 18.868], [-8.661, -0.616, 18.87], [-11.24, -1.322, 18.877], [-10.562, -3.912, 18.876], [-13.143, -4.618, 18.876], [-12.466, -7.207, 18.869], [-15.046, -7.911, 18.868], [-1.874, -0.147, 20.709], [-7.708, 1.036, 20.712], [-5.133, 1.736, 20.709], [-4.451, -0.851, 20.713], [-7.03, -1.552, 20.714], [-6.348, -4.145, 20.716], [-8.932, -4.852, 20.718], [-8.252, -7.444, 20.717], [-10.838, -8.151, 20.714], [-16.676, -6.971, 20.713], [-3.772, -3.434, 20.714], [-9.607, -2.26, 20.718], [-12.193, -2.969, 20.718], [-11.514, -5.563, 20.716], [-14.099, -6.267, 20.714], [-13.419, -8.858, 20.71], [-6.757, 2.687, 22.57], [-2.814, -1.787, 22.558], [-3.51, 0.784, 22.571], [-6.079, 0.1, 22.558], [-5.401, -2.494, 22.562], [-7.974, -3.201, 22.559], [-7.302, -5.794, 22.562], [-9.882, -6.506, 22.557], [-9.209, -9.092, 22.56], [-11.796, -9.8, 22.556], [-8.653, -0.6, 22.565], [-11.235, -1.319, 22.561], [-10.561, -3.91, 22.556], [-13.139, -4.624, 22.56], [-12.473, -7.219, 22.561], [-15.045, -7.923, 22.556]]}, "structure_relaxed_in_r2scan": {"lattice_angstrom": [[-6.519, 3.764, 0.0], [-10.865, -11.292, 0.0], [2.373, 1.243, 41.468]], "species": ["Cu", "Cu", "Cu", "Cu", "Cu", "Cu", "Cu", "Cu", "Cu", "Cu", "Cu", "Cu", "Cu", "Cu", "Cu", "Cu", "Cu", "Au", "Au", "Au", "Cu", "Au", "Cu", "Cu", "Cu", "Au", "Cu", "Cu", "Au", "Au", "Au", "Au", "Se", "Se", "Se", "Se", "Se", "Se", "Se", "Cd", "Cd", "Cd", "Cd", "Cd", "Cd", "Cd", "Se", "Se", "Se", "Se", "Se", "Se", "Se", "Cd", "Cd", "Cd", "Cd", "Cd", "Cd", "Cd", "Se", "Se", "Se", "Se", "Se", "Se", "Se", "Cd", "Cd", "Cd", "Cd", "Cd", "Cd", "Cd", "Se", "Se", "Se", "Se", "Se", "Se", "Se", "Cd", "Cd", "Cd", "Cd", "Cd", "Cd", "Cd", "Se", "Se", "Se", "Se", "Se", "Se", "Se", "Cd", "Cd", "Cd", "Cd", "Cd", "Cd", "Cd", "Se", "Se", "Se", "Se", "Se", "Se", "Se", "Cd", "Cd", "Cd", "Cd", "Cd", "Cd", "Cd", "Se", "Se", "Se", "Se", "Se", "Se", "Se", "Cd", "Cd", "Cd", "Cd", "Cd", "Cd", "Cd", "Se", "Se", "Se", "Se", "Se", "Se", "Se", "Se", "Cu", "Cu", "Cu", "Cu", "Cu", "Cu", "Cu", "Cu", "Cu", "Cu", "Cu", "Cu", "Cu", "Cu", "Cu", "Cu", "Cu", "Cu", "Cu", "Cu", "Cu", "Cu", "Cu", "Cu", "Au", "Au", "Au", "Au", "Au", "Au", "Au", "Au", "Cu", "Cu", "Cu", "Cu", "Cu", "Cu", "Cu", "Cu", "Cu", "Cu", "Cu", "Cu", "Cu", "Cu", "Cu", "Cu", "Cu", "Au", "Cu", "Au", "Cu", "Au", "Cu", "Au", "Cu", "Au", "Cu", "Au", "Cu", "Au", "Cu", "Au", "Cu", "Cu", "Cu", "Cu", "Cu", "Cu", "Cu", "Cu", "Cu", "Cu", "Cu", "Cu", "Cu", "Cu", "Cu", "Cu", "Cu", "Au", "Cu", "Au", "Cu", "Au", "Cu", "Au", "Cu", "Au", "Cu", "Au", "Cu", "Au", "Cu", "Au"], "cartesian_positions_angstrom": [[-16.473, -7.533, -17.079], [-10.664, -8.733, -17.092], [-7.957, -8.029, -17.083], [-6.131, -4.659, -17.07], [-8.698, -5.327, -17.084], [-11.945, -3.471, -17.063], [-13.248, -9.394, -17.065], [-9.411, -2.764, -17.057], [-1.649, -0.649, -17.064], [-13.89, -6.845, -17.057], [-11.404, -6.036, -17.062], [-7.511, 0.501, -17.043], [-4.258, -1.383, -17.042], [-6.856, -2.134, -17.051], [-10.046, -0.147, -17.033], [-4.957, 1.137, -17.031], [-11.575, -10.308, -15.299], [-9.668, -7.035, -15.324], [-15.496, -5.953, -15.258], [-6.999, -6.307, -15.258], [-2.62, -2.31, -15.233], [-6.572, 2.156, -15.23], [-7.797, -3.759, -15.248], [-5.891, -0.447, -15.227], [-11.012, -1.788, -15.221], [-5.217, -3.019, -15.229], [-14.883, -8.497, -15.217], [-12.943, -5.153, -15.204], [-8.457, -1.152, -15.212], [-3.291, 0.266, -15.218], [-10.4, -4.347, -15.208], [-12.359, -7.763, -15.206], [-8.661, -4.873, -12.906], [-2.232, -1.332, -12.905], [-10.976, -8.867, -12.893], [-6.486, -1.173, -12.886], [-10.89, -1.275, -12.812], [-15.215, -8.76, -12.799], [-13.049, -5.022, -12.786], [-8.769, -7.48, -12.13], [-6.582, 3.688, -11.943], [-6.476, -3.676, -11.931], [-8.715, -0.053, -11.917], [-4.316, 0.038, -11.912], [-10.891, -3.762, -11.881], [-13.063, -7.515, -11.866], [-8.715, -7.512, -9.404], [-0.009, 0.008, -9.286], [-6.527, -3.76, -9.279], [-8.687, 0.001, -9.269], [-4.342, -0.003, -9.265], [-10.873, -3.765, -9.236], [-13.042, -7.516, -9.224], [-4.36, 2.512, -8.412], [-10.839, -8.764, -8.418], [-13.092, -4.983, -8.422], [-8.696, -5.048, -8.417], [-10.868, -1.246, -8.411], [-6.516, -1.259, -8.405], [-2.164, -1.252, -8.404], [-4.346, 2.509, -5.757], [-10.865, -8.782, -5.757], [-13.038, -5.018, -5.757], [-8.692, -5.018, -5.757], [-10.865, -1.255, -5.757], [-6.519, -1.255, -5.757], [-2.173, -1.255, -5.757], [-13.038, -7.528, -4.877], [-8.692, -7.528, -4.877], [-10.865, -3.764, -4.877], [-6.519, -3.764, -4.877], [-8.692, 0.0, -4.877], [-4.346, 0.0, -4.877], [0.0, 0.0, -4.877], [-13.038, -7.528, -2.212], [-8.692, -7.528, -2.212], [-10.865, -3.764, -2.212], [-6.519, -3.764, -2.212], [-8.692, 0.0, -2.212], [-4.346, 0.0, -2.212], [0.0, 0.0, -2.212], [-4.346, 2.509, -1.332], [-10.865, -8.782, -1.332], [-13.038, -5.018, -1.332], [-8.692, -5.018, -1.332], [-10.865, -1.255, -1.332], [-6.519, -1.255, -1.332], [-2.173, -1.255, -1.332], [-4.346, 2.509, 1.332], [-10.865, -8.782, 1.332], [-13.038, -5.018, 1.332], [-8.692, -5.018, 1.332], [-10.865, -1.255, 1.332], [-6.519, -1.255, 1.332], [-2.173, -1.255, 1.332], [-13.038, -7.528, 2.212], [-8.692, -7.528, 2.212], [-10.865, -3.764, 2.212], [-6.519, -3.764, 2.212], [-8.692, 0.0, 2.212], [-4.346, 0.0, 2.212], [0.0, 0.0, 2.212], [-13.038, -7.528, 4.877], [-8.692, -7.528, 4.877], [-10.865, -3.764, 4.877], [-6.519, -3.764, 4.877], [-8.692, 0.0, 4.877], [-4.346, 0.0, 4.877], [0.0, 0.0, 4.877], [-4.346, 2.509, 5.757], [-10.865, -8.782, 5.757], [-13.038, -5.018, 5.757], [-8.692, -5.018, 5.757], [-10.865, -1.255, 5.757], [-6.519, -1.255, 5.757], [-2.173, -1.255, 5.757], [-4.326, 2.532, 8.412], [-10.827, -8.807, 8.417], [-13.04, -4.996, 8.418], [-8.634, -5.056, 8.425], [-10.889, -1.268, 8.419], [-6.481, -1.295, 8.419], [-2.192, -1.293, 8.412], [-10.825, -3.789, 9.195], [-8.677, -0.048, 9.211], [-13.0, -7.522, 9.217], [-17.398, -7.546, 9.28], [-4.345, 0.007, 9.293], [-8.656, -7.533, 9.471], [-6.497, -3.809, 9.498], [-7.274, -5.801, 11.764], [-5.431, -2.574, 11.786], [-9.152, -9.018, 11.789], [-3.548, 0.724, 11.812], [-6.726, 2.753, 11.819], [-12.488, -7.24, 11.858], [-8.647, -0.578, 11.863], [-10.563, -3.912, 11.874], [-8.887, -4.874, 13.295], [-7.006, -1.574, 13.305], [-10.806, -8.157, 13.305], [-16.651, -6.942, 13.306], [-4.471, -0.877, 13.307], [-7.693, 1.055, 13.293], [-13.438, -8.874, 13.291], [-11.518, -5.564, 13.302], [-9.605, -2.259, 13.302], [-5.125, 1.741, 13.308], [-1.877, -0.154, 13.31], [-8.23, -7.426, 13.33], [-14.1, -6.244, 13.324], [-3.796, -3.442, 13.325], [-6.354, -4.166, 13.334], [-12.213, -2.957, 13.325], [-8.658, -0.618, 15.168], [-5.404, -2.502, 15.171], [-10.556, -3.914, 15.17], [-9.201, -9.081, 15.17], [-6.759, 2.679, 15.164], [-3.501, 0.793, 15.165], [-12.46, -7.206, 15.168], [-7.301, -5.792, 15.178], [-6.084, 0.092, 15.18], [-11.79, -9.789, 15.179], [-9.889, -6.493, 15.189], [-7.99, -3.202, 15.191], [-15.039, -7.908, 15.185], [-2.82, -1.797, 15.186], [-13.127, -4.62, 15.205], [-11.229, -1.332, 15.207], [-1.869, -0.146, 17.011], [-7.706, 1.033, 17.015], [-5.13, 1.736, 17.012], [-4.453, -0.856, 17.013], [-7.03, -1.558, 17.018], [-6.352, -4.148, 17.021], [-8.93, -4.854, 17.023], [-8.251, -7.439, 17.021], [-10.832, -8.148, 17.016], [-16.671, -6.965, 17.013], [-3.768, -3.437, 17.021], [-9.604, -2.265, 17.032], [-12.188, -2.969, 17.029], [-11.506, -5.56, 17.03], [-14.092, -6.264, 17.021], [-13.414, -8.855, 17.014], [-6.759, 2.676, 18.846], [-2.817, -1.792, 18.862], [-3.5, 0.795, 18.846], [-6.079, 0.09, 18.862], [-5.4, -2.496, 18.849], [-7.979, -3.205, 18.873], [-7.301, -5.793, 18.851], [-9.88, -6.499, 18.873], [-9.203, -9.088, 18.848], [-11.784, -9.792, 18.862], [-8.658, -0.616, 18.856], [-11.235, -1.324, 18.873], [-10.56, -3.911, 18.866], [-13.137, -4.62, 18.872], [-12.464, -7.206, 18.855], [-15.042, -7.913, 18.862], [-1.872, -0.146, 20.698], [-7.702, 1.042, 20.706], [-5.132, 1.736, 20.699], [-4.451, -0.856, 20.705], [-7.026, -1.551, 20.706], [-6.347, -4.147, 20.705], [-8.923, -4.855, 20.712], [-8.248, -7.441, 20.705], [-10.834, -8.152, 20.706], [-16.672, -6.966, 20.703], [-3.771, -3.432, 20.704], [-9.602, -2.254, 20.716], [-12.196, -2.965, 20.709], [-11.513, -5.568, 20.714], [-14.1, -6.267, 20.704], [-13.42, -8.864, 20.705], [-6.757, 2.689, 22.568], [-2.812, -1.786, 22.548], [-3.51, 0.785, 22.571], [-6.078, 0.102, 22.552], [-5.4, -2.489, 22.55], [-7.975, -3.201, 22.55], [-7.302, -5.791, 22.57], [-9.883, -6.503, 22.547], [-9.211, -9.092, 22.548], [-11.796, -9.8, 22.547], [-8.651, -0.597, 22.557], [-11.232, -1.319, 22.549], [-10.56, -3.909, 22.538], [-13.137, -4.624, 22.547], [-12.475, -7.218, 22.552], [-15.044, -7.923, 22.546]]}}, {"contact_face": "(100)", "contact_strains_percent": [0.8, -3.0], "area_angstrom2": 81.8, "formula": "Au24Cd35Cu72Se41", "electron_barrier_eV": 0.12, "hole_barrier_eV": 1.29, "interface_energy_J_per_m2": 0.82, "rough_electron_barrier_at_the_opposite_face_eV": 0.1, "k_mesh": [4, 4, 1], "largest_force_eV_per_angstrom": 0.035, "relaxation_settled": true, "thickest_mixed_layer_angstrom": 0.0, "contact_atoms": 96, "contact_atoms_over_3.6_angstrom_from_the_semiconductors": 66, "structure_from_the_learned_potential": {"lattice_angstrom": [[0.0, 7.528, 0.0], [-10.865, -3.764, 0.0], [-5.313, -0.421, 41.947]], "species": ["Cu", "Cu", "Cu", "Cu", "Cu", "Cu", "Cu", "Cu", "Cu", "Cu", "Cu", "Cu", "Cu", "Cu", "Au", "Au", "Au", "Cu", "Au", "Cu", "Au", "Cu", "Cu", "Au", "Se", "Se", "Se", "Se", "Se", "Cd", "Cd", "Cd", "Cd", "Cd", "Se", "Se", "Se", "Se", "Se", "Cd", "Cd", "Cd", "Cd", "Cd", "Se", "Se", "Se", "Se", "Se", "Cd", "Cd", "Cd", "Cd", "Cd", "Se", "Se", "Se", "Se", "Se", "Cd", "Cd", "Cd", "Cd", "Cd", "Se", "Se", "Se", "Se", "Se", "Cd", "Cd", "Cd", "Cd", "Cd", "Se", "Se", "Se", "Se", "Se", "Cd", "Cd", "Cd", "Cd", "Cd", "Se", "Se", "Se", "Se", "Se", "Cd", "Cd", "Cd", "Cd", "Cd", "Se", "Se", "Se", "Se", "Se", "Se", "Cu", "Cu", "Cu", "Cu", "Cu", "Cu", "Cu", "Cu", "Cu", "Cu", "Cu", "Cu", "Au", "Au", "Au", "Au", "Au", "Au", "Cu", "Cu", "Cu", "Cu", "Cu", "Cu", "Cu", "Cu", "Cu", "Cu", "Cu", "Cu", "Cu", "Cu", "Cu", "Cu", "Cu", "Cu", "Cu", "Au", "Cu", "Au", "Cu", "Au", "Cu", "Au", "Cu", "Au", "Cu", "Au", "Cu", "Cu", "Cu", "Cu", "Cu", "Cu", "Cu", "Cu", "Cu", "Cu", "Cu", "Cu", "Cu", "Au", "Cu", "Au", "Cu", "Au", "Cu", "Au", "Cu", "Au", "Cu", "Au"], "cartesian_positions_angstrom": [[-6.664, -1.13, -17.154], [-10.305, -1.132, -17.128], [-8.484, 0.784, -17.126], [-4.861, 0.773, -17.11], [-8.483, 4.485, -17.114], [-3.078, 6.397, -17.099], [-1.242, 4.519, -17.094], [-4.862, 4.494, -17.099], [-1.243, 0.743, -17.088], [-3.013, 2.637, -17.073], [-10.329, 2.643, -17.071], [-6.665, 2.652, -17.07], [-8.465, -1.13, -15.4], [-4.9, -1.134, -15.304], [-6.679, 0.768, -15.243], [-10.279, 0.752, -15.24], [-3.058, 0.745, -15.225], [-1.208, 2.627, -15.216], [-3.057, 4.511, -15.221], [-8.491, 2.632, -15.226], [-10.274, -3.018, -15.217], [-1.259, 6.392, -15.211], [-4.846, 2.631, -15.219], [-6.681, 4.505, -15.201], [-6.478, -1.264, -12.952], [-0.088, 2.509, -12.914], [-2.089, 6.281, -12.87], [-4.404, 2.539, -12.83], [-8.668, 2.554, -12.818], [-8.712, 0.0, -12.063], [-4.293, 0.009, -11.999], [-2.227, 3.78, -11.922], [-10.831, -3.743, -11.878], [-6.528, 3.79, -11.837], [-8.691, -0.004, -9.383], [-4.346, 0.002, -9.34], [-2.172, 3.774, -9.282], [0.002, 0.015, -9.249], [-6.52, 3.781, -9.216], [-10.844, -1.226, -8.406], [-6.527, -1.214, -8.407], [-8.698, 2.48, -8.408], [-2.189, 6.286, -8.404], [-4.333, 2.497, -8.405], [-10.865, -1.255, -5.757], [-6.519, -1.255, -5.757], [-8.692, 2.509, -5.757], [-2.173, 6.273, -5.757], [-4.346, 2.509, -5.757], [-8.692, 0.0, -4.877], [-4.346, 0.0, -4.877], [-6.519, 3.764, -4.877], [0.0, 0.0, -4.877], [-2.173, 3.764, -4.877], [-8.692, 0.0, -2.212], [-4.346, 0.0, -2.212], [-6.519, 3.764, -2.212], [0.0, 0.0, -2.212], [-2.173, 3.764, -2.212], [-10.865, -1.255, -1.332], [-6.519, -1.255, -1.332], [-8.692, 2.509, -1.332], [-2.173, 6.273, -1.332], [-4.346, 2.509, -1.332], [-10.865, -1.255, 1.332], [-6.519, -1.255, 1.332], [-8.692, 2.509, 1.332], [-2.173, 6.273, 1.332], [-4.346, 2.509, 1.332], [-8.692, 0.0, 2.212], [-4.346, 0.0, 2.212], [-6.519, 3.764, 2.212], [0.0, 0.0, 2.212], [-2.173, 3.764, 2.212], [-8.692, 0.0, 4.877], [-4.346, 0.0, 4.877], [-6.519, 3.764, 4.877], [0.0, 0.0, 4.877], [-2.173, 3.764, 4.877], [-10.865, -1.255, 5.757], [-6.519, -1.255, 5.757], [-8.692, 2.509, 5.757], [-2.173, 6.273, 5.757], [-4.346, 2.509, 5.757], [-10.852, -1.254, 8.428], [-6.523, -1.274, 8.435], [-8.673, 2.566, 8.437], [-2.192, 6.277, 8.427], [-4.378, 2.565, 8.436], [-8.684, 0.039, 9.166], [-4.359, 0.039, 9.172], [-2.176, 3.762, 9.267], [-10.87, -3.764, 9.289], [-6.529, 3.812, 9.511], [-4.791, 4.111, 11.81], [-8.328, 4.112, 11.807], [-1.067, 0.328, 11.827], [-1.183, 4.09, 11.831], [-4.724, 0.326, 11.862], [-8.389, 0.324, 11.864], [-8.367, 2.233, 13.346], [-4.752, 2.232, 13.349], [-1.136, 5.978, 13.353], [-1.122, 2.212, 13.355], [-4.753, -1.56, 13.367], [-8.37, -1.562, 13.367], [-10.195, 0.329, 13.392], [-2.923, 0.326, 13.392], [-6.558, 0.325, 13.396], [-10.165, -3.438, 13.403], [-2.953, 4.092, 13.404], [-6.56, 4.102, 13.424], [-1.128, 0.336, 15.302], [-1.123, 4.099, 15.303], [-8.37, 0.338, 15.303], [-4.747, 0.338, 15.304], [-8.372, 4.098, 15.309], [-4.745, 4.098, 15.309], [-2.936, 2.215, 15.338], [-10.183, 2.215, 15.338], [-6.559, 2.214, 15.344], [-2.937, 5.982, 15.344], [-10.182, -1.546, 15.346], [-6.56, -1.543, 15.356], [-6.558, 4.099, 17.212], [-8.372, 2.217, 17.215], [-10.182, -3.428, 17.211], [-1.126, 5.982, 17.214], [-2.936, 0.337, 17.211], [-4.746, -1.545, 17.216], [-6.558, 0.337, 17.211], [-8.372, -1.545, 17.216], [-10.18, 0.336, 17.21], [-1.127, 2.218, 17.215], [-2.933, 4.1, 17.212], [-4.747, 2.218, 17.216], [-6.558, 2.218, 19.12], [-8.368, 4.1, 19.117], [-10.179, 2.218, 19.119], [-1.124, 0.336, 19.119], [-2.935, 5.982, 19.12], [-4.746, 0.336, 19.119], [-6.558, -1.546, 19.118], [-8.367, 0.336, 19.118], [-10.179, -1.546, 19.12], [-1.123, 4.1, 19.119], [-2.935, 2.218, 19.121], [-4.746, 4.1, 19.118], [-6.558, 4.101, 21.022], [-8.367, 2.218, 21.023], [-10.174, -3.428, 21.022], [-1.123, 5.983, 21.02], [-2.936, 0.337, 21.024], [-4.75, -1.546, 21.022], [-6.558, 0.336, 21.023], [-8.366, -1.546, 21.023], [-10.174, 0.337, 21.023], [-1.124, 2.218, 21.022], [-2.936, 4.101, 21.022], [-4.749, 2.218, 21.022], [-6.553, 2.218, 22.936], [-8.363, 4.097, 22.931], [-10.166, 2.218, 22.946], [-1.118, 0.329, 22.921], [-2.937, 5.982, 22.939], [-4.749, 0.33, 22.927], [-6.564, -1.547, 22.945], [-8.362, 0.339, 22.931], [-10.174, -1.546, 22.925], [-1.118, 4.112, 22.92], [-2.935, 2.218, 22.924], [-4.749, 4.107, 22.925]]}, "structure_relaxed_in_r2scan": {"lattice_angstrom": [[0.0, 7.528, 0.0], [-10.865, -3.764, 0.0], [-5.314, -0.43, 41.988]], "species": ["Cu", "Cu", "Cu", "Cu", "Cu", "Cu", "Cu", "Cu", "Cu", "Cu", "Cu", "Cu", "Cu", "Cu", "Au", "Au", "Au", "Cu", "Au", "Cu", "Au", "Cu", "Cu", "Au", "Se", "Se", "Se", "Se", "Se", "Cd", "Cd", "Cd", "Cd", "Cd", "Se", "Se", "Se", "Se", "Se", "Cd", "Cd", "Cd", "Cd", "Cd", "Se", "Se", "Se", "Se", "Se", "Cd", "Cd", "Cd", "Cd", "Cd", "Se", "Se", "Se", "Se", "Se", "Cd", "Cd", "Cd", "Cd", "Cd", "Se", "Se", "Se", "Se", "Se", "Cd", "Cd", "Cd", "Cd", "Cd", "Se", "Se", "Se", "Se", "Se", "Cd", "Cd", "Cd", "Cd", "Cd", "Se", "Se", "Se", "Se", "Se", "Cd", "Cd", "Cd", "Cd", "Cd", "Se", "Se", "Se", "Se", "Se", "Se", "Cu", "Cu", "Cu", "Cu", "Cu", "Cu", "Cu", "Cu", "Cu", "Cu", "Cu", "Cu", "Au", "Au", "Au", "Au", "Au", "Au", "Cu", "Cu", "Cu", "Cu", "Cu", "Cu", "Cu", "Cu", "Cu", "Cu", "Cu", "Cu", "Cu", "Cu", "Cu", "Cu", "Cu", "Cu", "Cu", "Au", "Cu", "Au", "Cu", "Au", "Cu", "Au", "Cu", "Au", "Cu", "Au", "Cu", "Cu", "Cu", "Cu", "Cu", "Cu", "Cu", "Cu", "Cu", "Cu", "Cu", "Cu", "Cu", "Au", "Cu", "Au", "Cu", "Au", "Cu", "Au", "Cu", "Au", "Cu", "Au"], "cartesian_positions_angstrom": [[-6.659, -1.122, -17.202], [-10.315, -1.121, -17.179], [-8.488, 0.802, -17.165], [-4.863, 0.787, -17.144], [-8.484, 4.478, -17.148], [-3.074, 6.406, -17.146], [-1.245, 4.53, -17.128], [-4.861, 4.491, -17.131], [-1.244, 0.748, -17.123], [-3.008, 2.647, -17.112], [-10.333, 2.652, -17.106], [-6.663, 2.659, -17.095], [-8.483, -1.12, -15.474], [-4.883, -1.127, -15.363], [-6.686, 0.751, -15.278], [-10.28, 0.755, -15.272], [-3.062, 0.753, -15.258], [-1.216, 2.634, -15.248], [-3.063, 4.518, -15.246], [-8.488, 2.635, -15.204], [-10.272, -3.008, -15.249], [-1.259, 6.398, -15.224], [-4.856, 2.636, -15.208], [-6.688, 4.529, -15.235], [-6.479, -1.278, -12.91], [-0.068, 2.497, -12.898], [-2.106, 6.27, -12.851], [-4.39, 2.519, -12.792], [-8.672, 2.524, -12.769], [-8.699, -0.031, -12.036], [-4.307, -0.011, -11.978], [-2.211, 3.766, -11.923], [-10.837, -3.755, -11.888], [-6.526, 3.778, -11.852], [-8.69, -0.008, -9.346], [-4.348, -0.002, -9.307], [-2.166, 3.769, -9.268], [-0.002, 0.009, -9.242], [-6.518, 3.772, -9.212], [-10.845, -1.235, -8.412], [-6.527, -1.226, -8.413], [-8.698, 2.482, -8.419], [-2.187, 6.281, -8.412], [-4.332, 2.499, -8.415], [-10.865, -1.255, -5.757], [-6.519, -1.255, -5.757], [-8.692, 2.509, -5.757], [-2.173, 6.273, -5.757], [-4.346, 2.509, -5.757], [-8.692, 0.0, -4.877], [-4.346, 0.0, -4.877], [-6.519, 3.764, -4.877], [0.0, 0.0, -4.877], [-2.173, 3.764, -4.877], [-8.692, 0.0, -2.212], [-4.346, 0.0, -2.212], [-6.519, 3.764, -2.212], [0.0, 0.0, -2.212], [-2.173, 3.764, -2.212], [-10.865, -1.255, -1.332], [-6.519, -1.255, -1.332], [-8.692, 2.509, -1.332], [-2.173, 6.273, -1.332], [-4.346, 2.509, -1.332], [-10.865, -1.255, 1.332], [-6.519, -1.255, 1.332], [-8.692, 2.509, 1.332], [-2.173, 6.273, 1.332], [-4.346, 2.509, 1.332], [-8.692, 0.0, 2.212], [-4.346, 0.0, 2.212], [-6.519, 3.764, 2.212], [0.0, 0.0, 2.212], [-2.173, 3.764, 2.212], [-8.692, 0.0, 4.877], [-4.346, 0.0, 4.877], [-6.519, 3.764, 4.877], [0.0, 0.0, 4.877], [-2.173, 3.764, 4.877], [-10.865, -1.255, 5.757], [-6.519, -1.255, 5.757], [-8.692, 2.509, 5.757], [-2.173, 6.273, 5.757], [-4.346, 2.509, 5.757], [-10.861, -1.258, 8.415], [-6.521, -1.278, 8.42], [-8.669, 2.557, 8.424], [-2.18, 6.275, 8.415], [-4.379, 2.558, 8.424], [-8.69, 0.023, 9.193], [-4.352, 0.025, 9.198], [-2.19, 3.76, 9.301], [-10.851, -3.766, 9.324], [-6.529, 3.811, 9.538], [-4.784, 4.113, 11.807], [-8.336, 4.114, 11.804], [-1.072, 0.332, 11.826], [-1.181, 4.091, 11.826], [-4.725, 0.331, 11.862], [-8.392, 0.332, 11.861], [-8.37, 2.236, 13.348], [-4.744, 2.235, 13.351], [-1.135, 5.981, 13.352], [-1.122, 2.217, 13.357], [-4.747, -1.556, 13.366], [-8.372, -1.555, 13.365], [-10.195, 0.33, 13.393], [-2.924, 0.335, 13.395], [-6.56, 0.33, 13.392], [-10.169, -3.427, 13.402], [-2.949, 4.094, 13.404], [-6.559, 4.109, 13.417], [-1.126, 0.338, 15.306], [-1.125, 4.101, 15.307], [-8.369, 0.34, 15.308], [-4.748, 0.341, 15.309], [-8.372, 4.1, 15.308], [-4.746, 4.1, 15.31], [-2.935, 2.217, 15.318], [-10.184, 2.217, 15.31], [-6.56, 2.217, 15.318], [-2.936, 5.984, 15.318], [-10.18, -1.544, 15.323], [-6.557, -1.541, 15.33], [-6.559, 4.101, 17.197], [-8.373, 2.219, 17.202], [-10.181, -3.428, 17.199], [-1.127, 5.984, 17.204], [-2.934, 0.336, 17.201], [-4.742, -1.542, 17.204], [-6.557, 0.338, 17.202], [-8.372, -1.542, 17.204], [-10.182, 0.338, 17.201], [-1.127, 2.22, 17.206], [-2.937, 4.102, 17.201], [-4.743, 2.219, 17.206], [-6.56, 2.218, 19.117], [-8.368, 4.101, 19.103], [-10.181, 2.218, 19.122], [-1.122, 0.338, 19.107], [-2.936, 5.983, 19.126], [-4.745, 0.339, 19.11], [-6.556, -1.544, 19.118], [-8.369, 0.338, 19.108], [-10.177, -1.544, 19.117], [-1.127, 4.103, 19.108], [-2.937, 2.219, 19.118], [-4.75, 4.102, 19.105], [-6.561, 4.101, 21.013], [-8.368, 2.221, 21.015], [-10.173, -3.426, 21.015], [-1.122, 5.985, 21.016], [-2.934, 0.338, 21.02], [-4.75, -1.543, 21.015], [-6.558, 0.335, 21.016], [-8.365, -1.544, 21.012], [-10.177, 0.334, 21.016], [-1.124, 2.22, 21.008], [-2.94, 4.098, 21.015], [-4.749, 2.22, 21.011], [-6.558, 2.217, 22.941], [-8.367, 4.097, 22.925], [-10.17, 2.217, 22.961], [-1.12, 0.327, 22.917], [-2.938, 5.981, 22.951], [-4.751, 0.33, 22.919], [-6.564, -1.548, 22.956], [-8.365, 0.34, 22.922], [-10.174, -1.547, 22.931], [-1.12, 4.113, 22.913], [-2.936, 2.217, 22.936], [-4.751, 4.108, 22.917]]}}, {"contact_face": "(110)", "contact_strains_percent": [2.9, 0.8], "area_angstrom2": 81.8, "formula": "Au22Cd35Cu59Se40", "electron_barrier_eV": -0.01, "hole_barrier_eV": 1.43, "interface_energy_J_per_m2": 0.87, "rough_electron_barrier_at_the_opposite_face_eV": 0.01, "depth_of_the_deepest_atom_whose_bonding_differs_from_the_bulks_angstrom": 3.7, "k_mesh": [4, 4, 1], "largest_force_eV_per_angstrom": 0.044, "relaxation_settled": true, "thickest_mixed_layer_angstrom": 0.4, "contact_atoms": 81, "contact_atoms_over_3.6_angstrom_from_the_semiconductors": 56, "structure_from_the_learned_potential": {"lattice_angstrom": [[0.0, 7.528, 0.0], [-10.865, -3.764, 0.0], [3.558, -2.489, 40.21]], "species": ["Au", "Cu", "Cu", "Au", "Au", "Au", "Cu", "Cu", "Cu", "Cu", "Cu", "Cu", "Cu", "Cu", "Cu", "Cu", "Au", "Au", "Cu", "Au", "Au", "Cu", "Cu", "Au", "Se", "Se", "Se", "Se", "Se", "Cd", "Cd", "Cd", "Cd", "Cd", "Se", "Se", "Se", "Se", "Se", "Cd", "Cd", "Cd", "Cd", "Cd", "Se", "Se", "Se", "Se", "Se", "Cd", "Cd", "Cd", "Cd", "Cd", "Se", "Se", "Se", "Se", "Se", "Cd", "Cd", "Cd", "Cd", "Cd", "Se", "Se", "Se", "Se", "Se", "Cd", "Cd", "Cd", "Cd", "Cd", "Se", "Se", "Se", "Se", "Se", "Cd", "Cd", "Cd", "Cd", "Cd", "Se", "Se", "Se", "Se", "Se", "Cd", "Cd", "Cd", "Cd", "Cd", "Au", "Se", "Se", "Se", "Se", "Se", "Cu", "Cu", "Cu", "Cu", "Cu", "Cu", "Cu", "Cu", "Cu", "Cu", "Au", "Au", "Cu", "Au", "Cu", "Au", "Cu", "Cu", "Cu", "Cu", "Cu", "Cu", "Cu", "Cu", "Cu", "Cu", "Cu", "Cu", "Au", "Au", "Au", "Au", "Cu", "Cu", "Cu", "Cu", "Cu", "Cu", "Cu", "Cu", "Cu", "Cu", "Cu", "Cu", "Au", "Au", "Au", "Au", "Cu", "Cu", "Cu", "Cu", "Cu", "Cu", "Cu", "Cu"], "cartesian_positions_angstrom": [[-2.174, 2.618, -17.848], [-10.335, 2.621, -17.785], [-4.881, -1.144, -17.79], [-2.175, 6.383, -17.798], [-7.616, 2.618, -17.786], [-7.596, -1.147, -17.79], [-10.306, -1.144, -17.773], [-4.91, 2.619, -17.782], [-8.972, -3.018, -16.526], [-6.248, 0.743, -16.528], [-0.78, 4.498, -16.532], [-8.976, 0.723, -16.527], [-3.574, 4.499, -16.536], [-6.243, 4.488, -16.528], [-3.564, 0.741, -16.531], [-0.792, 0.742, -16.526], [-10.347, 2.627, -15.229], [-4.87, -1.137, -15.23], [-2.179, 6.364, -15.239], [-10.235, -1.146, -15.203], [-4.984, 2.616, -15.21], [-7.682, 2.601, -15.201], [-7.539, -1.164, -15.203], [-2.178, 2.651, -15.087], [-8.625, 2.523, -12.953], [-6.593, -1.24, -12.956], [-2.178, 6.309, -12.886], [-10.816, -1.224, -12.709], [-4.404, 2.541, -12.715], [-10.84, 3.757, -11.992], [-2.178, 3.813, -11.981], [-4.379, -0.004, -11.994], [-8.658, 0.089, -11.883], [-6.56, 3.854, -11.884], [-10.867, 3.754, -9.325], [-4.346, -0.009, -9.327], [-2.174, 3.767, -9.311], [-8.682, 0.021, -9.252], [-6.53, 3.786, -9.254], [-10.873, -1.262, -8.42], [-6.502, -1.23, -8.394], [-8.708, 2.534, -8.395], [-2.173, 6.269, -8.41], [-4.339, 2.502, -8.42], [-10.865, -1.255, -5.757], [-6.519, -1.255, -5.757], [-8.692, 2.509, -5.757], [-2.173, 6.273, -5.757], [-4.346, 2.509, -5.757], [-8.692, 0.0, -4.877], [-4.346, 0.0, -4.877], [-6.519, 3.764, -4.877], [0.0, 0.0, -4.877], [-2.173, 3.764, -4.877], [-8.692, 0.0, -2.212], [-4.346, 0.0, -2.212], [-6.519, 3.764, -2.212], [0.0, 0.0, -2.212], [-2.173, 3.764, -2.212], [-10.865, -1.255, -1.332], [-6.519, -1.255, -1.332], [-8.692, 2.509, -1.332], [-2.173, 6.273, -1.332], [-4.346, 2.509, -1.332], [-10.865, -1.255, 1.332], [-6.519, -1.255, 1.332], [-8.692, 2.509, 1.332], [-2.173, 6.273, 1.332], [-4.346, 2.509, 1.332], [-8.692, 0.0, 2.212], [-4.346, 0.0, 2.212], [-6.519, 3.764, 2.212], [0.0, 0.0, 2.212], [-2.173, 3.764, 2.212], [-8.692, 0.0, 4.877], [-4.346, 0.0, 4.877], [-6.519, 3.764, 4.877], [0.0, 0.0, 4.877], [-2.173, 3.764, 4.877], [-10.865, -1.255, 5.757], [-6.519, -1.255, 5.757], [-8.692, 2.509, 5.757], [-2.173, 6.273, 5.757], [-4.346, 2.509, 5.757], [-10.883, -1.229, 8.425], [-6.532, -1.187, 8.465], [-8.696, 2.462, 8.423], [-2.208, 6.266, 8.442], [-4.35, 2.485, 8.425], [-0.015, 0.006, 9.133], [-6.54, 3.798, 9.144], [-2.213, 3.756, 9.294], [-4.339, 0.01, 9.352], [-8.734, -0.022, 9.372], [-8.102, 3.902, 11.73], [-5.628, 3.902, 11.766], [-10.59, -3.634, 11.828], [-1.929, 3.88, 11.937], [-9.052, 0.128, 12.084], [-3.992, 0.124, 12.088], [-10.855, -1.61, 13.139], [-10.845, 1.879, 13.15], [-2.748, 5.774, 13.217], [-2.751, 2.006, 13.226], [-5.338, 1.99, 13.253], [-5.336, -1.726, 13.265], [-8.197, -1.675, 13.421], [-8.207, 1.936, 13.424], [-9.508, 3.901, 14.498], [-4.064, 3.893, 14.544], [-1.32, 0.128, 14.556], [-6.801, 3.893, 14.58], [-4.03, 0.132, 14.578], [-6.711, 0.134, 14.608], [-9.512, 0.123, 14.612], [-1.342, 3.896, 14.657], [-10.822, 2.016, 15.839], [-10.828, -1.757, 15.842], [-2.695, 5.796, 15.856], [-2.693, 1.991, 15.858], [-5.395, 2.028, 15.863], [-5.398, -1.766, 15.865], [-8.093, -1.761, 15.916], [-8.094, 2.022, 15.917], [-6.751, 3.895, 17.19], [-1.332, 0.131, 17.165], [-6.757, 0.132, 17.202], [-1.322, 3.896, 17.202], [-9.494, 3.894, 17.166], [-4.05, 0.13, 17.19], [-9.465, 0.13, 17.197], [-4.033, 3.895, 17.181], [-10.842, 2.015, 18.474], [-5.406, -1.753, 18.482], [-10.842, -1.753, 18.474], [-5.406, 2.015, 18.481], [-8.119, 2.022, 18.496], [-2.686, 5.778, 18.481], [-8.118, -1.761, 18.496], [-2.686, 2.011, 18.482], [-9.481, 3.896, 19.78], [-4.046, 0.132, 19.805], [-9.482, 0.132, 19.802], [-4.048, 3.896, 19.799], [-1.335, 0.13, 19.8], [-6.761, 0.131, 19.81], [-1.33, 3.895, 19.804], [-6.756, 3.894, 19.814], [-2.699, 5.773, 21.086], [-8.121, -1.746, 21.09], [-2.698, 2.016, 21.086], [-8.121, 2.009, 21.091], [-10.842, 2.01, 21.084], [-5.397, -1.747, 21.091], [-10.841, -1.749, 21.083], [-5.397, 2.008, 21.091]]}, "structure_relaxed_in_r2scan": {"lattice_angstrom": [[0.0, 7.528, 0.0], [-10.865, -3.764, 0.0], [3.575, -2.487, 40.219]], "species": ["Au", "Cu", "Cu", "Au", "Au", "Au", "Cu", "Cu", "Cu", "Cu", "Cu", "Cu", "Cu", "Cu", "Cu", "Cu", "Au", "Au", "Cu", "Au", "Au", "Cu", "Cu", "Au", "Se", "Se", "Se", "Se", "Se", "Cd", "Cd", "Cd", "Cd", "Cd", "Se", "Se", "Se", "Se", "Se", "Cd", "Cd", "Cd", "Cd", "Cd", "Se", "Se", "Se", "Se", "Se", "Cd", "Cd", "Cd", "Cd", "Cd", "Se", "Se", "Se", "Se", "Se", "Cd", "Cd", "Cd", "Cd", "Cd", "Se", "Se", "Se", "Se", "Se", "Cd", "Cd", "Cd", "Cd", "Cd", "Se", "Se", "Se", "Se", "Se", "Cd", "Cd", "Cd", "Cd", "Cd", "Se", "Se", "Se", "Se", "Se", "Cd", "Cd", "Cd", "Cd", "Cd", "Au", "Se", "Se", "Se", "Se", "Se", "Cu", "Cu", "Cu", "Cu", "Cu", "Cu", "Cu", "Cu", "Cu", "Cu", "Au", "Au", "Cu", "Au", "Cu", "Au", "Cu", "Cu", "Cu", "Cu", "Cu", "Cu", "Cu", "Cu", "Cu", "Cu", "Cu", "Cu", "Au", "Au", "Au", "Au", "Cu", "Cu", "Cu", "Cu", "Cu", "Cu", "Cu", "Cu", "Cu", "Cu", "Cu", "Cu", "Au", "Au", "Au", "Au", "Cu", "Cu", "Cu", "Cu", "Cu", "Cu", "Cu", "Cu"], "cartesian_positions_angstrom": [[-2.176, 2.618, -17.858], [-10.337, 2.622, -17.794], [-4.889, -1.143, -17.809], [-2.184, 6.375, -17.789], [-7.634, 2.613, -17.791], [-7.591, -1.149, -17.788], [-10.316, -1.152, -17.779], [-4.908, 2.61, -17.786], [-8.955, -3.013, -16.515], [-6.264, 0.752, -16.522], [-0.787, 4.502, -16.532], [-8.965, 0.71, -16.52], [-3.565, 4.497, -16.534], [-6.261, 4.471, -16.524], [-3.557, 0.732, -16.531], [-0.804, 0.728, -16.523], [-10.338, 2.622, -15.253], [-4.888, -1.15, -15.268], [-2.179, 6.361, -15.229], [-10.245, -1.154, -15.218], [-4.973, 2.617, -15.221], [-7.664, 2.596, -15.215], [-7.558, -1.161, -15.212], [-2.175, 2.627, -15.127], [-8.623, 2.532, -12.962], [-6.579, -1.229, -12.963], [-2.176, 6.306, -12.87], [-10.794, -1.219, -12.689], [-4.413, 2.546, -12.694], [-10.836, 3.754, -12.004], [-2.171, 3.8, -11.998], [-4.375, -0.004, -11.996], [-8.639, 0.106, -11.891], [-6.567, 3.873, -11.891], [-10.868, 3.758, -9.322], [-4.342, -0.004, -9.317], [-2.172, 3.767, -9.307], [-8.68, 0.022, -9.249], [-6.53, 3.786, -9.249], [-10.873, -1.26, -8.432], [-6.5, -1.228, -8.404], [-8.71, 2.536, -8.404], [-2.171, 6.268, -8.423], [-4.338, 2.506, -8.432], [-10.865, -1.255, -5.757], [-6.519, -1.255, -5.757], [-8.692, 2.509, -5.757], [-2.173, 6.273, -5.757], [-4.346, 2.509, -5.757], [-8.692, 0.0, -4.877], [-4.346, 0.0, -4.877], [-6.519, 3.764, -4.877], [0.0, 0.0, -4.877], [-2.173, 3.764, -4.877], [-8.692, 0.0, -2.212], [-4.346, 0.0, -2.212], [-6.519, 3.764, -2.212], [0.0, 0.0, -2.212], [-2.173, 3.764, -2.212], [-10.865, -1.255, -1.332], [-6.519, -1.255, -1.332], [-8.692, 2.509, -1.332], [-2.173, 6.273, -1.332], [-4.346, 2.509, -1.332], [-10.865, -1.255, 1.332], [-6.519, -1.255, 1.332], [-8.692, 2.509, 1.332], [-2.173, 6.273, 1.332], [-4.346, 2.509, 1.332], [-8.692, 0.0, 2.212], [-4.346, 0.0, 2.212], [-6.519, 3.764, 2.212], [0.0, 0.0, 2.212], [-2.173, 3.764, 2.212], [-8.692, 0.0, 4.877], [-4.346, 0.0, 4.877], [-6.519, 3.764, 4.877], [0.0, 0.0, 4.877], [-2.173, 3.764, 4.877], [-10.865, -1.255, 5.757], [-6.519, -1.255, 5.757], [-8.692, 2.509, 5.757], [-2.173, 6.273, 5.757], [-4.346, 2.509, 5.757], [-10.898, -1.226, 8.406], [-6.552, -1.19, 8.448], [-8.726, 2.46, 8.395], [-2.236, 6.267, 8.416], [-4.382, 2.486, 8.4], [-0.051, 0.004, 9.154], [-6.577, 3.792, 9.176], [-2.237, 3.753, 9.296], [-4.364, 0.011, 9.38], [-8.746, -0.02, 9.394], [-8.08, 3.908, 11.734], [-5.608, 3.909, 11.749], [-10.573, -3.633, 11.81], [-1.96, 3.889, 11.931], [-9.062, 0.118, 12.092], [-4.02, 0.133, 12.096], [-10.836, -1.641, 13.193], [-10.822, 1.917, 13.206], [-2.737, 5.784, 13.245], [-2.733, 2.0, 13.237], [-5.371, 1.993, 13.266], [-5.362, -1.723, 13.278], [-8.167, -1.662, 13.436], [-8.172, 1.922, 13.424], [-9.485, 3.895, 14.531], [-4.055, 3.901, 14.577], [-1.305, 0.133, 14.578], [-6.791, 3.892, 14.578], [-4.021, 0.129, 14.576], [-6.704, 0.137, 14.643], [-9.519, 0.129, 14.63], [-1.346, 3.896, 14.654], [-10.807, 2.018, 15.843], [-10.803, -1.757, 15.838], [-2.705, 5.799, 15.851], [-2.704, 1.989, 15.844], [-5.373, 2.042, 15.861], [-5.376, -1.775, 15.861], [-8.101, -1.758, 15.918], [-8.105, 2.019, 15.91], [-6.74, 3.895, 17.204], [-1.322, 0.131, 17.198], [-6.759, 0.126, 17.228], [-1.328, 3.898, 17.212], [-9.49, 3.895, 17.179], [-4.05, 0.135, 17.192], [-9.465, 0.13, 17.21], [-4.02, 3.892, 17.199], [-10.836, 2.017, 18.481], [-5.4, -1.752, 18.483], [-10.845, -1.756, 18.473], [-5.41, 2.013, 18.484], [-8.111, 2.022, 18.492], [-2.68, 5.78, 18.487], [-8.114, -1.761, 18.498], [-2.676, 2.007, 18.482], [-9.47, 3.89, 19.787], [-4.036, 0.132, 19.808], [-9.476, 0.135, 19.818], [-4.048, 3.895, 19.812], [-1.338, 0.131, 19.814], [-6.756, 0.13, 19.816], [-1.316, 3.891, 19.801], [-6.749, 3.897, 19.82], [-2.691, 5.767, 21.079], [-8.111, -1.746, 21.088], [-2.694, 2.018, 21.087], [-8.114, 2.01, 21.085], [-10.834, 2.015, 21.081], [-5.385, -1.749, 21.086], [-10.829, -1.753, 21.078], [-5.386, 2.007, 21.089]]}}, {"contact_face": "(100)", "contact_strains_percent": [4.5, -3.8], "area_angstrom2": 98.1, "formula": "Au28Cd42Cu84Se49", "electron_barrier_eV": 0.1, "hole_barrier_eV": 1.32, "interface_energy_J_per_m2": 0.79, "rough_electron_barrier_at_the_opposite_face_eV": 0.01, "k_mesh": [4, 2, 1], "largest_force_eV_per_angstrom": 0.042, "relaxation_settled": true, "thickest_mixed_layer_angstrom": 0.0, "contact_atoms": 112, "contact_atoms_over_3.6_angstrom_from_the_semiconductors": 77, "structure_from_the_learned_potential": {"lattice_angstrom": [[-8.692, 0.0, 0.0], [2.173, -11.292, 0.0], [-0.239, 1.291, 41.61]], "species": ["Cu", "Cu", "Cu", "Cu", "Cu", "Cu", "Cu", "Cu", "Cu", "Cu", "Cu", "Cu", "Cu", "Cu", "Cu", "Cu", "Cu", "Au", "Au", "Au", "Cu", "Cu", "Au", "Cu", "Cu", "Au", "Au", "Au", "Se", "Se", "Se", "Se", "Se", "Se", "Cd", "Cd", "Cd", "Cd", "Cd", "Cd", "Se", "Se", "Se", "Se", "Se", "Se", "Cd", "Cd", "Cd", "Cd", "Cd", "Cd", "Se", "Se", "Se", "Se", "Se", "Se", "Cd", "Cd", "Cd", "Cd", "Cd", "Cd", "Se", "Se", "Se", "Se", "Se", "Se", "Cd", "Cd", "Cd", "Cd", "Cd", "Cd", "Se", "Se", "Se", "Se", "Se", "Se", "Cd", "Cd", "Cd", "Cd", "Cd", "Cd", "Se", "Se", "Se", "Se", "Se", "Se", "Cd", "Cd", "Cd", "Cd", "Cd", "Cd", "Se", "Se", "Se", "Se", "Se", "Se", "Cd", "Cd", "Cd", "Cd", "Cd", "Cd", "Se", "Se", "Se", "Se", "Se", "Se", "Se", "Cu", "Cu", "Cu", "Cu", "Cu", "Cu", "Cu", "Cu", "Cu", "Cu", "Cu", "Cu", "Cu", "Cu", "Au", "Au", "Au", "Au", "Au", "Au", "Au", "Cu", "Cu", "Cu", "Cu", "Cu", "Cu", "Cu", "Cu", "Cu", "Cu", "Cu", "Cu", "Cu", "Cu", "Cu", "Cu", "Cu", "Cu", "Cu", "Cu", "Cu", "Cu", "Au", "Cu", "Au", "Cu", "Au", "Cu", "Au", "Cu", "Au", "Cu", "Au", "Cu", "Au", "Cu", "Cu", "Cu", "Cu", "Cu", "Cu", "Cu", "Cu", "Cu", "Cu", "Cu", "Cu", "Cu", "Cu", "Cu", "Au", "Cu", "Au", "Cu", "Au", "Cu", "Au", "Cu", "Au", "Cu", "Au", "Cu", "Au"], "cartesian_positions_angstrom": [[-0.04, -5.26, -17.099], [-6.849, -8.505, -17.081], [-0.849, -7.705, -17.081], [-2.68, -4.475, -17.052], [-6.038, -6.066, -17.059], [-1.868, -2.077, -17.037], [1.054, -10.924, -17.039], [-7.916, -2.848, -17.039], [-4.216, -9.301, -17.029], [-7.194, -0.4, -17.018], [-4.528, -1.244, -17.018], [-1.574, -10.148, -17.018], [-3.465, -6.893, -17.014], [-5.333, -3.639, -17.001], [0.892, -6.875, -15.425], [-0.928, -3.693, -15.272], [-5.963, -10.076, -15.218], [0.114, -9.287, -15.23], [-1.735, -6.097, -15.227], [-0.162, -1.248, -15.201], [-4.361, -5.266, -15.211], [-2.514, -8.507, -15.218], [-3.575, -2.864, -15.2], [-2.796, -0.449, -15.205], [-6.231, -2.032, -15.194], [-3.294, -10.906, -15.186], [-6.994, -4.479, -15.179], [-5.161, -7.668, -15.173], [-0.017, -4.928, -12.963], [-6.456, -8.832, -12.932], [-2.216, -1.149, -12.889], [-6.455, -1.314, -12.844], [-2.209, -8.747, -12.831], [-4.348, -5.051, -12.808], [0.024, -7.499, -12.091], [-2.221, -3.677, -11.991], [-8.641, -0.053, -11.974], [-2.195, -11.234, -11.874], [-6.497, -3.798, -11.873], [-4.345, -7.531, -11.834], [0.019, -7.51, -9.405], [-2.159, -3.748, -9.337], [0.001, 0.011, -9.326], [-6.527, -3.756, -9.249], [-2.168, -11.273, -9.249], [-4.348, -7.519, -9.219], [-6.549, -8.774, -8.408], [-0.013, -5.036, -8.41], [-2.128, -8.748, -8.41], [-4.324, -4.986, -8.405], [-6.529, -1.231, -8.401], [-2.156, -1.255, -8.407], [-6.519, -8.782, -5.757], [0.0, -5.018, -5.757], [-2.173, -8.782, -5.757], [-4.346, -5.018, -5.757], [-6.519, -1.255, -5.757], [-2.173, -1.255, -5.757], [-4.346, -7.528, -4.877], [-6.519, -3.764, -4.877], [0.0, -7.528, -4.877], [-2.173, -3.764, -4.877], [-4.346, 0.0, -4.877], [0.0, 0.0, -4.877], [-4.346, -7.528, -2.212], [-6.519, -3.764, -2.212], [0.0, -7.528, -2.212], [-2.173, -3.764, -2.212], [-4.346, 0.0, -2.212], [0.0, 0.0, -2.212], [-6.519, -8.782, -1.332], [0.0, -5.018, -1.332], [-2.173, -8.782, -1.332], [-4.346, -5.018, -1.332], [-6.519, -1.255, -1.332], [-2.173, -1.255, -1.332], [-6.519, -8.782, 1.332], [0.0, -5.018, 1.332], [-2.173, -8.782, 1.332], [-4.346, -5.018, 1.332], [-6.519, -1.255, 1.332], [-2.173, -1.255, 1.332], [-4.346, -7.528, 2.212], [-6.519, -3.764, 2.212], [0.0, -7.528, 2.212], [-2.173, -3.764, 2.212], [-4.346, 0.0, 2.212], [0.0, 0.0, 2.212], [-4.346, -7.528, 4.877], [-6.519, -3.764, 4.877], [0.0, -7.528, 4.877], [-2.173, -3.764, 4.877], [-4.346, 0.0, 4.877], [0.0, 0.0, 4.877], [-6.519, -8.782, 5.757], [0.0, -5.018, 5.757], [-2.173, -8.782, 5.757], [-4.346, -5.018, 5.757], [-6.519, -1.255, 5.757], [-2.173, -1.255, 5.757], [-6.503, -8.801, 8.43], [-0.001, -5.053, 8.42], [-2.228, -8.813, 8.443], [-4.383, -5.043, 8.433], [-6.529, -1.23, 8.434], [-2.256, -1.282, 8.429], [-0.02, -7.579, 9.166], [-8.754, -0.042, 9.164], [-6.535, -3.749, 9.231], [-2.196, -3.798, 9.229], [-4.367, -7.551, 9.423], [-4.407, 0.005, 9.477], [-3.548, -9.66, 11.782], [-3.888, -1.517, 11.801], [-5.364, -6.482, 11.81], [-2.006, -4.734, 11.824], [-7.222, -3.24, 11.838], [-0.121, -7.997, 11.857], [1.761, -11.266, 11.863], [-1.866, -8.824, 13.308], [-3.698, -5.608, 13.32], [-2.168, -0.761, 13.318], [-0.274, -4.002, 13.327], [-5.549, -2.373, 13.336], [-7.082, -7.231, 13.338], [-6.291, -4.812, 13.353], [-1.076, -6.402, 13.34], [-5.214, -10.46, 13.341], [-2.948, -3.175, 13.351], [-8.174, -1.587, 13.345], [0.81, -9.638, 13.343], [-4.455, -8.043, 13.374], [-2.624, -11.244, 13.378], [-1.982, -4.8, 15.228], [-0.125, -8.026, 15.225], [-7.264, -3.186, 15.232], [1.737, -11.251, 15.227], [-3.843, -1.574, 15.234], [-5.396, -6.411, 15.236], [-3.533, -9.637, 15.242], [-1.208, -2.378, 15.259], [0.657, -5.607, 15.262], [-2.755, -7.216, 15.274], [-0.895, -10.442, 15.27], [-4.62, -3.992, 15.275], [-6.177, -8.833, 15.28], [-6.489, -0.767, 15.287], [-5.247, -10.443, 17.1], [-4.466, -8.023, 17.1], [-1.824, -8.828, 17.1], [-1.047, -6.41, 17.095], [-7.11, -7.216, 17.096], [-6.332, -4.798, 17.097], [-5.553, -2.379, 17.099], [-2.6, -11.251, 17.099], [-2.137, -0.764, 17.098], [0.809, -9.636, 17.096], [-3.688, -5.602, 17.099], [-2.91, -3.185, 17.096], [-0.278, -3.99, 17.094], [-8.199, -1.572, 17.096], [-6.173, -8.829, 18.966], [-3.532, -9.637, 18.961], [-2.756, -7.216, 18.963], [-0.119, -8.022, 18.966], [0.656, -5.602, 18.965], [-5.398, -6.41, 18.96], [-6.484, -0.763, 18.963], [-3.845, -1.568, 18.961], [-0.894, -10.441, 18.967], [1.742, -11.248, 18.965], [-4.622, -3.988, 18.961], [-1.98, -4.795, 18.962], [-1.206, -2.375, 18.967], [-7.261, -3.182, 18.961], [-5.236, -10.441, 20.83], [-4.46, -8.028, 20.825], [-1.83, -8.832, 20.829], [-1.052, -6.409, 20.826], [-7.102, -7.214, 20.827], [-6.326, -4.796, 20.825], [-5.551, -2.37, 20.824], [-2.603, -11.247, 20.831], [-2.142, -0.76, 20.831], [0.814, -9.637, 20.828], [-3.693, -5.602, 20.816], [-2.92, -3.174, 20.823], [-0.274, -3.987, 20.827], [-8.189, -1.567, 20.827], [-6.167, -8.824, 22.698], [-3.529, -9.637, 22.705], [-2.759, -7.22, 22.706], [-0.124, -8.025, 22.681], [0.66, -5.599, 22.691], [-5.382, -6.409, 22.682], [-6.482, -0.752, 22.718], [-3.854, -1.564, 22.701], [-0.886, -10.448, 22.717], [1.75, -11.245, 22.692], [-4.619, -3.98, 22.701], [-2.003, -4.792, 22.673], [-1.204, -2.372, 22.687], [-7.247, -3.176, 22.683]]}, "structure_relaxed_in_r2scan": {"lattice_angstrom": [[-8.692, 0.0, 0.0], [2.173, -11.292, 0.0], [-0.24, 1.293, 41.642]], "species": ["Cu", "Cu", "Cu", "Cu", "Cu", "Cu", "Cu", "Cu", "Cu", "Cu", "Cu", "Cu", "Cu", "Cu", "Cu", "Cu", "Cu", "Au", "Au", "Au", "Cu", "Cu", "Au", "Cu", "Cu", "Au", "Au", "Au", "Se", "Se", "Se", "Se", "Se", "Se", "Cd", "Cd", "Cd", "Cd", "Cd", "Cd", "Se", "Se", "Se", "Se", "Se", "Se", "Cd", "Cd", "Cd", "Cd", "Cd", "Cd", "Se", "Se", "Se", "Se", "Se", "Se", "Cd", "Cd", "Cd", "Cd", "Cd", "Cd", "Se", "Se", "Se", "Se", "Se", "Se", "Cd", "Cd", "Cd", "Cd", "Cd", "Cd", "Se", "Se", "Se", "Se", "Se", "Se", "Cd", "Cd", "Cd", "Cd", "Cd", "Cd", "Se", "Se", "Se", "Se", "Se", "Se", "Cd", "Cd", "Cd", "Cd", "Cd", "Cd", "Se", "Se", "Se", "Se", "Se", "Se", "Cd", "Cd", "Cd", "Cd", "Cd", "Cd", "Se", "Se", "Se", "Se", "Se", "Se", "Se", "Cu", "Cu", "Cu", "Cu", "Cu", "Cu", "Cu", "Cu", "Cu", "Cu", "Cu", "Cu", "Cu", "Cu", "Au", "Au", "Au", "Au", "Au", "Au", "Au", "Cu", "Cu", "Cu", "Cu", "Cu", "Cu", "Cu", "Cu", "Cu", "Cu", "Cu", "Cu", "Cu", "Cu", "Cu", "Cu", "Cu", "Cu", "Cu", "Cu", "Cu", "Cu", "Au", "Cu", "Au", "Cu", "Au", "Cu", "Au", "Cu", "Au", "Cu", "Au", "Cu", "Au", "Cu", "Cu", "Cu", "Cu", "Cu", "Cu", "Cu", "Cu", "Cu", "Cu", "Cu", "Cu", "Cu", "Cu", "Cu", "Au", "Cu", "Au", "Cu", "Au", "Cu", "Au", "Cu", "Au", "Cu", "Au", "Cu", "Au"], "cartesian_positions_angstrom": [[-0.047, -5.262, -17.151], [-6.846, -8.515, -17.137], [-0.868, -7.71, -17.119], [-2.692, -4.481, -17.085], [-6.02, -6.067, -17.095], [-1.875, -2.083, -17.092], [1.048, -10.928, -17.081], [-7.907, -2.848, -17.078], [-4.205, -9.299, -17.059], [-7.198, -0.397, -17.07], [-4.531, -1.247, -17.053], [-1.584, -10.156, -17.057], [-3.468, -6.898, -17.044], [-5.332, -3.638, -17.041], [0.888, -6.887, -15.49], [-0.927, -3.685, -15.331], [-5.963, -10.089, -15.268], [0.114, -9.288, -15.272], [-1.721, -6.09, -15.262], [-0.17, -1.251, -15.244], [-4.364, -5.268, -15.198], [-2.52, -8.505, -15.208], [-3.572, -2.864, -15.234], [-2.798, -0.446, -15.225], [-6.24, -2.044, -15.205], [-3.305, -10.914, -15.215], [-7.002, -4.495, -15.232], [-5.181, -7.674, -15.213], [-0.026, -4.949, -12.915], [-6.45, -8.824, -12.902], [-2.222, -1.18, -12.872], [-6.457, -1.299, -12.83], [-2.188, -8.749, -12.8], [-4.346, -5.04, -12.775], [0.043, -7.498, -12.055], [-2.203, -3.699, -11.956], [-8.655, -0.049, -11.983], [-2.187, -11.24, -11.871], [-6.514, -3.796, -11.897], [-4.338, -7.532, -11.852], [0.019, -7.512, -9.357], [-2.162, -3.747, -9.29], [0.001, 0.011, -9.312], [-6.527, -3.752, -9.246], [-2.169, -11.275, -9.228], [-4.347, -7.518, -9.212], [-6.54, -8.777, -8.414], [-0.005, -5.031, -8.415], [-2.135, -8.748, -8.416], [-4.336, -4.988, -8.413], [-6.533, -1.233, -8.41], [-2.155, -1.247, -8.412], [-6.519, -8.782, -5.757], [0.0, -5.018, -5.757], [-2.173, -8.782, -5.757], [-4.346, -5.018, -5.757], [-6.519, -1.255, -5.757], [-2.173, -1.255, -5.757], [-4.346, -7.528, -4.877], [-6.519, -3.764, -4.877], [0.0, -7.528, -4.877], [-2.173, -3.764, -4.877], [-4.346, 0.0, -4.877], [0.0, 0.0, -4.877], [-4.346, -7.528, -2.212], [-6.519, -3.764, -2.212], [0.0, -7.528, -2.212], [-2.173, -3.764, -2.212], [-4.346, 0.0, -2.212], [0.0, 0.0, -2.212], [-6.519, -8.782, -1.332], [0.0, -5.018, -1.332], [-2.173, -8.782, -1.332], [-4.346, -5.018, -1.332], [-6.519, -1.255, -1.332], [-2.173, -1.255, -1.332], [-6.519, -8.782, 1.332], [0.0, -5.018, 1.332], [-2.173, -8.782, 1.332], [-4.346, -5.018, 1.332], [-6.519, -1.255, 1.332], [-2.173, -1.255, 1.332], [-4.346, -7.528, 2.212], [-6.519, -3.764, 2.212], [0.0, -7.528, 2.212], [-2.173, -3.764, 2.212], [-4.346, 0.0, 2.212], [0.0, 0.0, 2.212], [-4.346, -7.528, 4.877], [-6.519, -3.764, 4.877], [0.0, -7.528, 4.877], [-2.173, -3.764, 4.877], [-4.346, 0.0, 4.877], [0.0, 0.0, 4.877], [-6.519, -8.782, 5.757], [0.0, -5.018, 5.757], [-2.173, -8.782, 5.757], [-4.346, -5.018, 5.757], [-6.519, -1.255, 5.757], [-2.173, -1.255, 5.757], [-6.498, -8.796, 8.42], [-0.001, -5.04, 8.41], [-2.22, -8.802, 8.43], [-4.368, -5.041, 8.426], [-6.517, -1.23, 8.425], [-2.256, -1.265, 8.418], [-0.011, -7.562, 9.196], [-8.738, -0.04, 9.187], [-6.521, -3.759, 9.256], [-2.192, -3.769, 9.269], [-4.361, -7.559, 9.451], [-4.412, 0.022, 9.514], [-3.544, -9.654, 11.776], [-3.878, -1.525, 11.799], [-5.371, -6.468, 11.806], [-2.004, -4.738, 11.824], [-7.228, -3.235, 11.836], [-0.121, -7.998, 11.861], [1.756, -11.267, 11.862], [-1.863, -8.822, 13.314], [-3.703, -5.597, 13.32], [-2.163, -0.762, 13.327], [-0.274, -3.998, 13.335], [-5.552, -2.37, 13.333], [-7.084, -7.226, 13.345], [-6.307, -4.81, 13.356], [-1.063, -6.396, 13.344], [-5.22, -10.449, 13.336], [-2.93, -3.171, 13.356], [-8.175, -1.584, 13.345], [0.817, -9.636, 13.345], [-4.462, -8.035, 13.366], [-2.622, -11.244, 13.37], [-1.986, -4.798, 15.232], [-0.128, -8.025, 15.23], [-7.264, -3.185, 15.236], [1.739, -11.252, 15.232], [-3.848, -1.571, 15.233], [-5.397, -6.411, 15.237], [-3.538, -9.635, 15.235], [-1.207, -2.378, 15.241], [0.656, -5.607, 15.245], [-2.761, -7.214, 15.253], [-0.898, -10.441, 15.248], [-4.623, -3.99, 15.257], [-6.177, -8.834, 15.258], [-6.489, -0.767, 15.266], [-5.249, -10.444, 17.093], [-4.468, -8.024, 17.093], [-1.828, -8.828, 17.091], [-1.051, -6.407, 17.094], [-7.113, -7.217, 17.091], [-6.333, -4.8, 17.094], [-5.555, -2.378, 17.092], [-2.602, -11.247, 17.09], [-2.137, -0.765, 17.09], [0.806, -9.636, 17.094], [-3.691, -5.602, 17.093], [-2.912, -3.18, 17.093], [-0.278, -3.992, 17.092], [-8.199, -1.574, 17.096], [-6.174, -8.831, 18.965], [-3.536, -9.638, 18.944], [-2.76, -7.217, 18.968], [-0.126, -8.023, 18.952], [0.654, -5.603, 18.966], [-5.401, -6.412, 18.946], [-6.485, -0.765, 18.965], [-3.85, -1.568, 18.945], [-0.898, -10.441, 18.967], [1.738, -11.249, 18.953], [-4.624, -3.989, 18.967], [-1.987, -4.795, 18.95], [-1.21, -2.375, 18.969], [-7.262, -3.185, 18.95], [-5.239, -10.442, 20.816], [-4.46, -8.029, 20.815], [-1.835, -8.835, 20.818], [-1.053, -6.404, 20.819], [-7.106, -7.217, 20.815], [-6.327, -4.799, 20.819], [-5.556, -2.37, 20.814], [-2.605, -11.246, 20.821], [-2.148, -0.761, 20.82], [0.812, -9.634, 20.82], [-3.697, -5.604, 20.806], [-2.923, -3.172, 20.814], [-0.278, -3.989, 20.816], [-8.188, -1.57, 20.82], [-6.167, -8.828, 22.683], [-3.534, -9.637, 22.686], [-2.762, -7.22, 22.694], [-0.132, -8.026, 22.665], [0.659, -5.602, 22.687], [-5.383, -6.411, 22.664], [-6.484, -0.755, 22.706], [-3.86, -1.567, 22.683], [-0.891, -10.448, 22.705], [1.744, -11.248, 22.67], [-4.621, -3.984, 22.691], [-2.01, -4.794, 22.657], [-1.208, -2.373, 22.676], [-7.25, -3.179, 22.667]]}}], "notes_on_the_results": {"notes": ["in cells 1, 2, 3 and 4 the two interfaces together are rich in the semiconductor's anions, as the search could choose among a face's endings and add atoms; a real contact with fewer to draw on could have another barrier", "at electron barriers under 0.16 eV the Fermi level is inside r²SCAN's own conduction band, whose electrons may hold the barrier up", "the search could add or remove atoms at the chemical potentials given, as if from a reservoir, and the interface energy includes what that gained; had the two crystals been their only source, with pure elements left over, the same cells would give 1.24 J/m², or less if those elements reacted in turn", "the calculated gap is 0.2 to 0.4 eV narrower than the measured one"]}, "run_times": ["structure search with the learned potential PET-MAD, 6 runs (123 to 234 atoms): 441 to 1,071 s each on 16 vCPUs (AMD EPYC, Intel Xeon).", "r²SCAN relaxation in our DFT code, 2 runs (203 to 234 atoms): 384 to 819 s each on 60 vCPUs (AMD EPYC).", "r²SCAN single point in our DFT code (234 atoms): 1,300 s on 60 vCPUs (AMD EPYC).", "r²SCAN relaxation in our DFT code, 2 runs (156 to 172 atoms): 292 to 716 s each on 16 vCPUs (AMD EPYC, Intel Xeon).", "r²SCAN single point in our DFT code, 3 runs (156 to 203 atoms): 361 to 657 s each on 60 vCPUs (AMD EPYC, Intel Xeon)."]}